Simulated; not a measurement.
{"formula": "BaAg2S2", "space_group": "P-3m1", "property": "point defect", "of": {"defect": "S vacancy"}, "method": {"name": "HSE06 supercell at one k-point, with the atoms held where r²SCAN left them after a search in PBEsol, and corrected for its size", "program": "VASP 6.6.1, with our DFT code for the band gap and the permittivities, and pydefect 0.10.1 for the correction", "known_error": "Seven anion vacancies' levels were 0.5 eV from measured ones on average."}, "notes": ["Charges from +2 to 0 were calculated, in a supercell of 50 atoms whose images lie 10.5 Å apart. There, at one mean-value k-point, away from Γ, VASP relaxed six defect structures with PBEsol, and then, with r²SCAN, the best at each charge that the defect held. A relaxation stops, often at its first step in the second functional, once it is predicted to gain under 4 meV more in the first or 8 meV in the second, and that gain is counted. One that runs out of steps may have up to 50 meV left. The size correction (after Kumagai and Oba) uses a static permittivity of 13.4 to 15.9 by axis.", "Only the nearest neighbours are listed, so longer bonds may be left out.", "The remaining notes are on the crystal's structure and ground state.", "A real form can lie above another if it is made at high pressure or temperature. DFT can also misrank two forms, as r²SCAN puts rutile above anatase, and hcp Co above bcc.", "r²SCAN puts Cu's and Ag's filled d levels too high, so such a compound's gap is typically 0.6 to 1.1 eV too narrow, and can close."], "caution": "Some of these results are doubtful; see the notes after them.", "values": {"host_band_gap_eV": 1.97, "stable_charges": [2, 0], "further_charges_may_be_stable": true, "transition_levels": [{"charges": "+2/0", "above_valence_band_eV": 1.09, "below_conduction_band_eV": 0.87}]}, "structure": {"cell": {"a": 4.385, "c": 7.241}, "sites": [["Ag", "2d", "1/3", "2/3", 0.3764], ["Ba", "1a", 0, 0, 0], ["S", "2d", "1/3", "2/3", 0.7441]], "relaxed_in": "r²SCAN", "starting_structure": "a measured one from the Crystallography Open Database"}, "ground_state": {"method": "r²SCAN", "program": "our DFT code", "energy_above_hull_meV_per_atom": 26, "magnetic_order": "none"}, "notes_on_the_results": {"notes": ["VASP then ran HSE06 on three of the defect's structures and on the perfect cell, with the atoms held. Those are the states that were stable in r²SCAN or might become so, and the hybrid hasn't tested any other charge. The valence-band top is the perfect cell's highest level, moved by r²SCAN's step from its k-point to the true top, and the gap of 2.0 eV is HSE06's by our DFT code.", "As the Fermi level rises through the gap, the defect's charge goes from +2 to 0. (+2/0) lies 1.09 eV above the valence-band top and 0.87 eV below the conduction-band bottom. It takes more than one electron at once (negative U), and there the charge +1 lies 0.38 eV higher. No negative state was found to be stable in the gap.", "Counting from the valence-band top, the study from r²SCAN's energies, in the same gap, has (+2/0) at 0.99 eV.", "At a charge of +2, its 4 nearest Ag (at first 2.67 Å away) move by 0.2 to 0.8 Å outwards, and its 3 nearest Ba (at first 3.14 Å away) move about 0.1 Å outwards. At a charge of 0, one Ag atom nearby moves 1.0 Å towards the site, and then has 1 S at 2.48 Å and 3 Ag at 2.68 to 2.91 Å, while 3 other Ag atoms move 0.7 to 0.9 Å.", "No run was made at a negative charge, since the search stops where PBEsol shows no level of the defect's own for more electrons, so such a state isn't ruled out.", "The remaining notes are on the crystal's structure and ground state.", "The crystal lies 26 meV per atom above another structure of this formula, one from our own calculations in space group R-3."]}, "run_times": {"this_property": ["Our DFT code, r²SCAN single point (5 atoms, 108 k-points): 7 s on 4 vCPUs (Intel Xeon).", "Our DFT code, HSE06 single point (5 atoms, 144 k-points): 25 s on 16 vCPUs (Intel Xeon).", "Our DFT code, r²SCAN single point with band energies (5 atoms, 196 k-points, bands at 4 k-points): 9 s on 4 vCPUs (Intel Xeon).", "Our DFT code, r²SCAN DFPT Γ-point phonons, permittivity and Born charges with their ground state (5 atoms, 240 k-points, further k-points of its own for the field's response): 23 s on 16 vCPUs (AMD EPYC).", "pydefect, finite-size charge corrections, 8 runs: 2 to 4 s each on 4 vCPUs, summing to 26 s.", "Its runs, timed or not, include those on the perfect crystal, and the semilocal search for the defect's structures."]}}